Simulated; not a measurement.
{"formula": "PdPtBi", "space_group": "C2/m", "property": "electric field gradients and quadrupole couplings", "method": {"name": "r²SCAN", "program": "our DFT code", "known_error": "These runs use's own PAW data, which differ from the ground state's."}, "notes": ["Spin–orbit coupling is left out, which can move the gradients at and beside Pt and Bi. In our tests it moved some heavy elements' by next to nothing, and Bi's in Bi₂Se₃ by over half.", "We haven't compared a gradient at Pt with measurement, so the known error doesn't cover it."], "caution": "Some of these results are doubtful; see the notes after them.", "values": {"sites": {"Pd": {"Vzz_1e21_V_per_m2": 1.38, "asymmetry": 0.41, "isotope": "105Pd", "quadrupole_coupling_size_MHz": 22.0, "highest_NQR_line_MHz": 6.4}, "Pt": {"Vzz_1e21_V_per_m2": -12.6, "asymmetry": 0.73}, "Bi": {"Vzz_1e21_V_per_m2": 8.15, "asymmetry": 0.76, "Vzz_axis": "at 77° to its shortest bond (to Pt)", "isotope": "209Bi", "quadrupole_coupling_size_MHz": 83.1, "highest_NQR_line_MHz": 13.2}}}, "structure": {"cell": {"a": 9.124, "b": 4.025, "c": 6.864, "beta": 104.48}, "sites": [["Pd", "4i", 0.0955, 0, 0.2046], ["Pt", "4i", 0.3737, 0, 0.076], ["Bi", "4i", 0.1777, 0, 0.6727]], "relaxed_in": "r²SCAN", "starting_structure": "a calculated one from the Alexandria database"}, "ground_state": {"method": "r²SCAN", "program": "our DFT code", "energy_above_hull_meV_per_atom": 43, "magnetic_order": "none"}, "notes_on_the_results": {"notes": ["The gradients are for atoms at rest. Vzz is the tensor's principal value of largest size. A coupling is the size of eQVzz/h, for the isotope's tabulated quadrupole moment Q (Stone, IAEA, INDC(NDS)-0833, 2021, and for Bi arXiv:2503.19488).", "By Löwdin's projections in our DFT code, Bi's p orbital along the axis of Vzz holds 1.02 electrons, and the two across it 1.02 each on average. These counts move charge from anions to cations, so they compare only between sites with like neighbours, and to about 0.03 electron. In our tests an imbalance of under 0.2 electron followed the gradient poorly.", "The gradient at Pd and Pt is what is left of large parts that cancel. In our repeats of gradients over 0.3 × 10²¹ V/m² that passed our other checks, our DFT code's and VASP's sizes differed by over a quarter at 3 of 36 sites of Pd.", "At Pd and Pt, a coarser mesh of k-points may change the gradient by up to a quarter, or by 0.04 × 10²¹ V/m² where it is small."]}, "run_times": {"this_property": ["Our DFT code, r²SCAN single point with electric field gradients (6 atoms, 3,240 k-points): 75 s on 16 vCPUs (Intel Xeon).", "Our DFT code, r²SCAN single point with electric field gradients on a coarser k-mesh as a check (6 atoms, 1,600 k-points): 1.9 min on 4 vCPUs (Intel Xeon).", "Our DFT code, r²SCAN single point (6 atoms, 784 k-points): 60 s on 4 vCPUs (Intel Xeon).", "Together these used 32 vCPU-minutes."]}}